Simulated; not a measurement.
{"formula": "CaSc2Au2", "space_group": "P4/mbm", "property": "Mössbauer parameters", "of": {"nucleus": "197Au"}, "method": {"name": "r²SCAN", "program": "dft", "known_error": "Those of linear gold(I) were 11 to 38% too small, and those of square-planar gold(III) up to 1.9 mm/s off, most of all where the measured one is near zero."}, "notes": ["Spin–orbit coupling is left out, which can move the gradients at and beside Au. In our tests it moved some heavy elements' by next to nothing, and Bi's in Bi₂Se₃ by over half.", "The line was fitted to shifts from −1.47 to +2.45 mm/s, so one outside that range may be further off."], "values": {"sites": {"Au": {"isomer_shift_mm_per_s": null, "quadrupole_splitting_mm_per_s": -2.01, "Vzz_1e21_V_per_m2": -17.3, "asymmetry": 0.79, "Vzz_axis": "at right angles to c (towards a neighbouring Au)"}}}, "structure": {"cell": {"a": 8.028, "c": 3.469}, "sites": [["Ca", "2a", 0, 0, 0], ["Sc", "4h", 0.152, 0.652, 0.5], ["Au", "4g", 0.3613, 0.8613, 0]], "relaxed_in": "r²SCAN", "starting_structure": "a calculated one from the Alexandria database"}, "ground_state": {"method": "r²SCAN", "program": "dft", "energy_above_hull_meV_per_atom": 108, "magnetic_order": "none"}, "notes_on_the_results": {"notes": ["The parameters are for atoms at rest. Velocities are for the γ ray of 77.3 keV. The splitting has the sign of eQVzz, for the ground level's tabulated quadrupole moment Q of +547 mb (Stone, IAEA, INDC(NDS)-0833, 2021).", "At Au the isomer shift comes out as +6.41 mm/s.", "By Löwdin's projections in the DFT code, Au's d orbitals hold 9.59 electrons, and dxy + dx²−y² − (dxz + dyz)/2 − dz² is +0.02, with z along the axis of Vzz. These counts move charge from anions to cations, so they compare only between sites with like neighbours, and to about 0.03 electron. A positive imbalance makes Vzz more positive, but uneven p orbitals, which aren't counted, often outweigh it.", "The isomer shift is against a source in Pt, from the density at the nucleus by a straight line that is fitted to the measured shifts of 12 sites. It misses those by nearly a fifth of their range, so the shift isn't given as a value."]}, "run_times": {"this_property": ["r²SCAN single point with electric field gradients (10 atoms, 1,700 k-points): 4.5 min on 4 vCPUs (Intel Xeon).", "r²SCAN single point with electric field gradients on a coarser k-mesh as a check (10 atoms, 882 k-points): 58 s on 4 vCPUs (Intel Xeon).", "r²SCAN single point (10 atoms, 400 k-points): 34 s on 4 vCPUs (Intel Xeon).", "Together these used 24 vCPU-minutes."]}}